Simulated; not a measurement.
{"formula": "Cd2Si2AsP3", "space_group": "C2", "property": "band gap under pressure", "method": {"name": "r²SCAN, from cells of slightly less and more volume with the shape and atoms relaxed, at 0 K", "program": "dft", "known_error": "In our tests of r²SCAN on nine mostly stiff crystals without moments, the gap's dE/d ln V was on average 1.0 eV from the measured one and its dE/dP 7 meV per GPa, though a soft crystal's error per GPa can be many times that."}, "notes": ["The remaining notes are on the crystal's structure and ground state.", "The gap in r²SCAN is typically 20 to 30% too narrow, by our tests."], "structure": {"cell": {"a": 12.007, "b": 5.73, "c": 5.77, "beta": 118.15}, "sites": [["Cd", "4c", 0.1289, 0, 0.8714], ["Si", "4c", 0.1271, 0.487, 0.3822], ["As", "2a", 0, 0.7015, 0], ["P", "2b", 0, 0.2859, 0.5], ["P", "4c", 0.2497, 0.2394, 0.2969]], "relaxed_in": "r²SCAN", "starting_structure": "a calculated one from the Open Quantum Materials Database"}, "values": {"gap_slope_with_pressure_meV_per_GPa": -29.5, "gap_slope_with_log_volume_eV": 2.34, "least_direct_gap_slope_with_log_volume_eV": 2.34, "hydrostatic_bulk_modulus_GPa": 79.1}, "ground_state": {"method": "r²SCAN", "program": "dft", "energy_above_hull_meV_per_atom": 3, "band_gap_eV": 1.53, "magnetic_order": "none"}, "notes_on_the_results": {"notes": ["With 2% less and more volume (steps of 0.02 in ln V), and the shape and atoms relaxed, the pressure changes by +1.65 and −1.51 GPa, which is a bulk modulus of 79.1 GPa. Each 1% of volume changes a by 0.36%, b by 0.31% and c by 0.31%, and the angles too.", "The r²SCAN gap changes by −48 meV when squeezed and by +45 meV when stretched, so dE/d ln V is 2.34 eV and dE/dP is −29.5 meV per GPa.", "The gap stays direct, so the least direct gap has nearly the same slope."]}, "run_times": {"this_property": ["r²SCAN relaxation in a fixed cell, 7 runs (8 atoms, 240 k-points): from 13 s (2 steps) to 36 s (5 steps) on 16 vCPUs, summing to 3.0 min.", "r²SCAN single point with band energies, 3 runs (8 atoms, 60 k-points, bands at 64 k-points): 9 to 10 s each on 4 vCPUs (AMD EPYC), summing to 28 s.", "Together these used 50 vCPU-minutes."]}}